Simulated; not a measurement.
{"material": "amorphous Ga₀.₉Zr₀.₁O₁.₅₅ on monolayer WS₂", "family": "amorphous insulators on monolayer channels", "design": {"channel": "WS2", "host": "Ga", "guest": "Zr", "share": 0.1, "nitrogen": 0}, "what": "one periodic stack of amorphous Ga₀.₉Zr₀.₁O₁.₅₅ and monolayer WS₂, with two interfaces", "formula": "Ga46W12Zr5H8O83S24", "method": "A stack is periodic, with one perfect trigonal prismatic sheet of 12 formula units between the two faces of a film of the insulator. The film was melted and quenched alone by the learned potential PET-MAD, with every mass set to 25 u, and four hydrogens on each face, which extra anions balance (two H₂O in an oxide). Restraints kept it within 21 Å, the anions apart, and each hydrogen on an anion near its face. That potential, with D3's dispersion, laid the sheet on the film and set the stack's height. Then r²SCAN+rVV10 relaxed its atoms for up to about eight steps at Γ, and r²SCAN at one other k-point lined up the sheet and the film's middle by the potentials at their atoms. The insulator's edges are medians over 6 cells of the glass alone, which PET-MAD quenched and r²SCAN relaxed. They are from PBE0 with 1/ε∞ of exact exchange, in one snapshot of PET-MAD's zero-point and 300 K vibrations. The sheet is cut from the 2H crystal, as r²SCAN+rVV10 relaxes that. Its edges are the free sheet's in HSE06, each moved as spin–orbit coupling moves r²SCAN's. The code is our DFT code, but for the crystal, the spin–orbit shifts and the glass's ε∞, which are VASP's.", "check_against_measurements": {"summary": "This method failed its check, against 20 barriers for holes by photoemission on MoS₂ and WS₂ of one or more layers. A change of insulator was 1.31 eV off (root mean square), where 0.5 was allowed and predicting no change gives 1.28. The values were 1.0 eV off, and the worst, one each of TiO₂ and ZnO, 2.5 eV. Three changes of channel on silica were 0.95 eV off, against 0.57. Six conduction edges by internal photoemission were from 0.4 eV too low to 1.4 eV too high. These figures are from before hydrogen was tethered to the anions in the melt. The channel's gap, which the barrier for electrons subtracts, is unchecked, as are the density, the permittivity and the bonds.", "properties": {}}, "caveats": ["The barriers rest on the dipoles of the film's faces, which the potential and the assumed amount of hydrogen set, and the standard errors leave that out. The potential feels no long-range field, and nothing keeps a film unpolarised. So a stack's barriers are for the film's middle, between faces whose own can differ by 2 eV. An insulator that is grown on a sheet may meet it quite differently, and its screening of the sheet's gap isn't included.", "A stack has a gap if r²SCAN gives it over 0.3 eV at its one k-point. The others are averaged in, and the mean is unsound if they are the majority.", "By our own rule, a cell is partly crystallised if its cations' strongest Bragg peak is over half a perfect crystal's. Glassy ones have 0.15 to 0.4 of it, and some lie between.", "The hybrid's gaps of these glasses can miss those of real films by about 2 eV either way. Silica's is 9.9 eV against a measured 8.9 (Afanas'ev and Stesmans, 2000).", "The quick quench leaves defects in some films, such as molecules of water, or silicon with under four anions."], "this_stack": {"electron_barrier_ev": -0.349, "hole_barrier_ev": 3.184, "r2scan_gap_at_one_k_point_ev": 1.74}, "mean_of_all_stacks": {"electron_barrier_ev": -0.029, "hole_barrier_ev": 2.863, "percent_with_a_gap": 100.0}, "partly_crystallised": false, "strongest_bragg_peak_of_the_cations": 0.192, "closest_pair_across_without_hydrogen": {"atoms": "S–O", "angstrom": 2.99}, "hydrogens_on_no_anion": 0, "oxygens_with_two_or_more_hydrogens": 1, "quench_ps": 15.0, "structure_from_learned_potential": {"lattice_angstrom": [[10.97, 0.0, 0.0], [-5.485, 9.5, 0.0], [0.0, 0.0, 25.616]], "sites_fractional": [["W", 0.1833, 0.6855, 0.0535], ["S", 0.8506, 0.3514, 0.9921], ["S", 0.8494, 0.3515, 0.114], ["W", 0.3508, 0.0186, 0.0536], ["S", 0.0167, 0.6849, 0.9921], ["S", 0.017, 0.6865, 0.1132], ["W", 0.1833, 0.1843, 0.0543], ["S", 0.8503, 0.8512, 0.9928], ["S", 0.8504, 0.8513, 0.1142], ["W", 0.3494, 0.5182, 0.0547], ["S", 0.0177, 0.1852, 0.9927], ["S", 0.0157, 0.1846, 0.1146], ["W", 0.5169, 0.8512, 0.0534], ["S", 0.1834, 0.5187, 0.9936], ["S", 0.1815, 0.5186, 0.115], ["W", 0.5183, 0.3514, 0.0543], ["S", 0.184, 0.0195, 0.9926], ["S", 0.1833, 0.0176, 0.1147], ["W", 0.6831, 0.6843, 0.0535], ["S", 0.3512, 0.3515, 0.9947], ["S", 0.3504, 0.3515, 0.1153], ["W", 0.85, 0.0178, 0.0533], ["S", 0.5146, 0.6826, 0.9933], ["S", 0.5173, 0.6856, 0.1148], ["W", 0.6834, 0.1842, 0.0531], ["S", 0.3502, 0.8512, 0.9925], ["S", 0.3504, 0.8515, 0.1144], ["W", 0.8498, 0.5179, 0.0532], ["S", 0.517, 0.1853, 0.9926], ["S", 0.5179, 0.1846, 0.1148], ["W", 0.0175, 0.8523, 0.0531], ["S", 0.683, 0.5183, 0.9926], ["S", 0.6854, 0.5196, 0.1147], ["W", 0.016, 0.3513, 0.0537], ["S", 0.6835, 0.0168, 0.9922], ["S", 0.6837, 0.018, 0.1142], ["O", 0.5711, 0.6991, 0.3858], ["Ga", 0.0827, 0.2172, 0.3149], ["O", 0.4926, 0.7251, 0.6469], ["O", 0.4043, 0.198, 0.6853], ["O", 0.7941, 0.5611, 0.7944], ["Zr", 0.4773, 0.1787, 0.7607], ["O", 0.4865, 0.2991, 0.393], ["O", 0.1119, 0.1679, 0.7135], ["Ga", 0.7991, 0.1834, 0.8214], ["O", 0.0975, 0.9619, 0.5553], ["Ga", 0.7027, 0.5294, 0.7327], ["O", 0.7169, 0.3425, 0.4596], ["O", 0.286, 0.2295, 0.6027], ["Zr", 0.1412, 0.6451, 0.7037], ["O", 0.2595, 0.9838, 0.4752], ["Ga", 0.103, 0.8934, 0.4339], ["Ga", 0.9448, 0.6163, 0.3833], ["Ga", 0.3133, 0.6468, 0.8031], ["O", 0.5347, 0.5413, 0.7435], ["O", 0.9825, 0.6981, 0.4549], ["O", 0.2841, 0.8062, 0.6569], ["O", 0.3874, 0.8295, 0.8343], ["O", 0.7796, 0.8302, 0.4702], ["O", 0.7577, 0.5861, 0.3871], ["Ga", 0.4706, 0.8621, 0.6871], ["O", 0.6809, 0.3437, 0.7187], ["O", 0.5986, 0.8726, 0.7404], ["O", 0.0874, 0.8386, 0.8358], ["O", 0.644, 0.1291, 0.532], ["O", 0.8351, 0.956, 0.6787], ["Ga", 0.8206, 0.5509, 0.2598], ["Ga", 0.9319, 0.8441, 0.6972], ["Ga", 0.4824, 0.3173, 0.6282], ["O", 0.4544, 0.2269, 0.5045], ["O", 0.259, 0.4329, 0.6664], ["Ga", 0.1312, 0.3388, 0.722], ["O", 0.8994, 0.5172, 0.317], ["O", 0.445, 0.817, 0.5502], ["Ga", 0.9612, 0.4144, 0.6052], ["O", 0.2404, 0.1022, 0.3901], ["Ga", 0.6364, 0.4346, 0.4267], ["O", 0.1471, 0.658, 0.7917], ["O", 0.0067, 0.3146, 0.2897], ["Ga", 0.7031, 0.6886, 0.341], ["O", 0.2289, 0.2571, 0.4962], ["O", 0.6838, 0.7227, 0.5685], ["O", 0.904, 0.4352, 0.5373], ["Ga", 0.2586, 0.8736, 0.7991], ["Ga", 0.7862, 0.0529, 0.6315], ["Ga", 0.0059, 0.3514, 0.5041], ["Ga", 0.3776, 0.4978, 0.3466], ["O", 0.0187, 0.0026, 0.4563], ["O", 0.5118, 0.0612, 0.4111], ["Ga", 0.3562, 0.4557, 0.4837], ["Ga", 0.7193, 0.5982, 0.6078], ["O", 0.6855, 0.9791, 0.4198], ["Ga", 0.1987, 0.5573, 0.4098], ["O", 0.7352, 0.9909, 0.824], ["Zr", 0.8897, 0.8896, 0.5377], ["O", 0.4398, 0.6626, 0.4745], ["O", 0.7926, 0.6596, 0.6773], ["O", 0.4172, 0.9561, 0.7447], ["Ga", 0.7955, 0.9748, 0.7497], ["O", 0.7474, 0.2277, 0.3622], ["Ga", 0.9766, 0.8736, 0.3188], ["Ga", 0.0831, 0.999, 0.8077], ["O", 0.6822, 0.7984, 0.8992], ["O", 0.0733, 0.0471, 0.2843], ["Zr", 0.4815, 0.8338, 0.3886], ["Ga", 0.9187, 0.3654, 0.3368], ["Ga", 0.6411, 0.2926, 0.527], ["O", 0.0105, 0.4853, 0.3957], ["Ga", 0.4146, 0.4452, 0.7985], ["Ga", 0.9719, 0.623, 0.5191], ["O", 0.8404, 0.2515, 0.6414], ["O", 0.5388, 0.5521, 0.3073], ["O", 0.9238, 0.549, 0.2056], ["Ga", 0.8253, 0.3021, 0.7093], ["O", 0.0371, 0.744, 0.728], ["O", 0.2812, 0.4093, 0.4112], ["Ga", 0.2391, 0.3745, 0.5969], ["O", 0.2392, 0.4082, 0.8948], ["O", 0.175, 0.5054, 0.4823], ["Ga", 0.303, 0.714, 0.5003], ["Ga", 0.7202, 0.1658, 0.4363], ["O", 0.425, 0.5907, 0.8416], ["O", 0.8537, 0.0243, 0.5711], ["Ga", 0.1571, 0.195, 0.4288], ["Ga", 0.5656, 0.1102, 0.337], ["O", 0.9019, 0.6993, 0.5691], ["O", 0.0226, 0.4264, 0.717], ["Ga", 0.2712, 0.1116, 0.533], ["O", 0.5944, 0.0042, 0.6384], ["O", 0.0306, 0.5868, 0.635], ["Ga", 0.5532, 0.9469, 0.7982], ["O", 0.895, 0.206, 0.4642], ["O", 0.5352, 0.4994, 0.6424], ["Ga", 0.3638, 0.2164, 0.3364], ["O", 0.6477, 0.3913, 0.588], ["O", 0.2206, 0.3978, 0.7876], ["O", 0.4673, 0.1675, 0.2969], ["Ga", 0.4042, 0.1323, 0.4381], ["O", 0.334, 0.6499, 0.7309], ["O", 0.3754, 0.5114, 0.557], ["Ga", 0.8591, 0.9875, 0.4167], ["O", 0.316, 0.6246, 0.3515], ["Ga", 0.9751, 0.6816, 0.7969], ["O", 0.2803, 0.3171, 0.312], ["O", 0.0684, 0.3445, 0.5738], ["O", 0.0704, 0.1171, 0.8507], ["Ga", 0.4445, 0.5731, 0.6878], ["O", 0.0629, 0.8121, 0.3652], ["O", 0.3474, 0.0137, 0.5831], ["O", 0.6304, 0.437, 0.2496], ["O", 0.9199, 0.9031, 0.7652], ["O", 0.0143, 0.1582, 0.3809], ["O", 0.8379, 0.8797, 0.3565], ["O", 0.2879, 0.7572, 0.4309], ["O", 0.5568, 0.5048, 0.4732], ["O", 0.8406, 0.1711, 0.749], ["O", 0.6128, 0.1451, 0.8087], ["O", 0.5164, 0.9286, 0.323], ["O", 0.2624, 0.044, 0.7811], ["O", 0.8356, 0.7207, 0.2829], ["Zr", 0.1608, 0.8362, 0.6016], ["Ga", 0.1, 0.2915, 0.8484], ["O", 0.4617, 0.3132, 0.8055], ["O", 0.0954, 0.936, 0.6574], ["Ga", 0.5058, 0.6977, 0.5769], ["O", 0.1599, 0.7166, 0.54], ["O", 0.9503, 0.3181, 0.8523], ["Ga", 0.509, 0.9994, 0.574], ["Ga", 0.2116, 0.1243, 0.6696], ["Ga", 0.6115, 0.6874, 0.4559], ["H", 0.9966, 0.5319, 0.2181], ["H", 0.5596, 0.4926, 0.2807], ["H", 0.0983, 0.0485, 0.2481], ["H", 0.5905, 0.3383, 0.2594], ["H", 0.3545, 0.5239, 0.8709], ["H", 0.7215, 0.8782, 0.8751], ["H", 0.2656, 0.3581, 0.9191], ["H", 0.5991, 0.7283, 0.8813]]}, "structure_after_r2scan": {"lattice_angstrom": [[10.97, 0.0, 0.0], [-5.485, 9.5, 0.0], [0.0, 0.0, 25.616]], "sites_fractional": [["W", 0.2425, 0.721, 0.0457], ["S", 0.9094, 0.3877, 0.9848], ["S", 0.909, 0.388, 0.1074], ["W", 0.4093, 0.0542, 0.046], ["S", 0.0755, 0.7209, 0.9843], ["S", 0.0769, 0.7211, 0.1067], ["W", 0.2421, 0.2203, 0.0467], ["S", 0.9086, 0.8871, 0.9848], ["S", 0.9087, 0.8861, 0.1076], ["W", 0.4087, 0.5546, 0.0465], ["S", 0.0735, 0.2188, 0.9861], ["S", 0.0749, 0.2203, 0.1078], ["W", 0.5755, 0.8872, 0.0459], ["S", 0.2422, 0.5541, 0.9849], ["S", 0.242, 0.5547, 0.1075], ["W", 0.5768, 0.3877, 0.0465], ["S", 0.2422, 0.0544, 0.9848], ["S", 0.2419, 0.0532, 0.1075], ["W", 0.742, 0.7208, 0.0459], ["S", 0.4108, 0.3881, 0.9862], ["S", 0.4095, 0.3877, 0.1078], ["W", 0.908, 0.0525, 0.0466], ["S", 0.5745, 0.7198, 0.9848], ["S", 0.5758, 0.7211, 0.1075], ["W", 0.7426, 0.2208, 0.0461], ["S", 0.4093, 0.8879, 0.9845], ["S", 0.4089, 0.8872, 0.1071], ["W", 0.9091, 0.5545, 0.046], ["S", 0.5761, 0.2211, 0.9849], ["S", 0.576, 0.2205, 0.1075], ["W", 0.0753, 0.8871, 0.0459], ["S", 0.7423, 0.5544, 0.9847], ["S", 0.7428, 0.5548, 0.1073], ["W", 0.0753, 0.3875, 0.0463], ["S", 0.7426, 0.0539, 0.9847], ["S", 0.7415, 0.0537, 0.1075], ["O", 0.5528, 0.6908, 0.3886], ["Ga", 0.0635, 0.2083, 0.3177], ["O", 0.4752, 0.715, 0.6494], ["O", 0.3872, 0.1877, 0.6882], ["O", 0.7788, 0.5415, 0.7949], ["Zr", 0.4646, 0.1706, 0.7634], ["O", 0.4695, 0.2904, 0.3956], ["O", 0.0958, 0.1567, 0.7167], ["Ga", 0.7896, 0.1723, 0.8243], ["O", 0.0796, 0.9501, 0.5583], ["Ga", 0.6846, 0.5161, 0.7345], ["O", 0.6999, 0.3346, 0.4623], ["O", 0.2686, 0.2189, 0.6055], ["Zr", 0.1268, 0.6355, 0.7068], ["O", 0.2411, 0.975, 0.4775], ["Ga", 0.0836, 0.883, 0.4368], ["Ga", 0.9256, 0.6086, 0.3847], ["Ga", 0.301, 0.6405, 0.8058], ["O", 0.5167, 0.5277, 0.7451], ["O", 0.9643, 0.688, 0.4571], ["O", 0.2687, 0.797, 0.6594], ["O", 0.3741, 0.8231, 0.8367], ["O", 0.761, 0.8221, 0.4731], ["O", 0.7397, 0.5793, 0.3905], ["Ga", 0.455, 0.8537, 0.6895], ["O", 0.6625, 0.3307, 0.7196], ["O", 0.5845, 0.8667, 0.7419], ["O", 0.0704, 0.8281, 0.8373], ["O", 0.625, 0.1187, 0.5332], ["O", 0.8193, 0.9452, 0.6804], ["Ga", 0.8075, 0.5519, 0.2597], ["Ga", 0.9151, 0.8291, 0.699], ["Ga", 0.4643, 0.3065, 0.6312], ["O", 0.4364, 0.2174, 0.5071], ["O", 0.2392, 0.4233, 0.6687], ["Ga", 0.1113, 0.3267, 0.7245], ["O", 0.8771, 0.5084, 0.3182], ["O", 0.4272, 0.8069, 0.5526], ["Ga", 0.9447, 0.4054, 0.6085], ["O", 0.2229, 0.0941, 0.3924], ["Ga", 0.6189, 0.4261, 0.4292], ["O", 0.1346, 0.6515, 0.7938], ["O", 0.9891, 0.3071, 0.2929], ["Ga", 0.6851, 0.6807, 0.344], ["O", 0.2108, 0.2469, 0.4993], ["O", 0.6649, 0.7119, 0.5705], ["O", 0.8866, 0.4259, 0.5405], ["Ga", 0.2441, 0.8656, 0.8027], ["Ga", 0.7701, 0.0429, 0.6338], ["Ga", 0.9881, 0.3421, 0.5071], ["Ga", 0.3592, 0.4877, 0.3499], ["O", 0.0015, 0.9932, 0.4593], ["O", 0.4947, 0.0538, 0.414], ["Ga", 0.3401, 0.4447, 0.4864], ["Ga", 0.6993, 0.5866, 0.6099], ["O", 0.6666, 0.97, 0.4228], ["Ga", 0.1793, 0.5509, 0.4122], ["O", 0.7202, 0.9792, 0.8259], ["Zr", 0.8715, 0.878, 0.5405], ["O", 0.4206, 0.6516, 0.4772], ["O", 0.7732, 0.6461, 0.6787], ["O", 0.4019, 0.9479, 0.7472], ["Ga", 0.7814, 0.9633, 0.7521], ["O", 0.7302, 0.219, 0.3649], ["Ga", 0.9579, 0.8675, 0.3216], ["Ga", 0.066, 0.9866, 0.8085], ["O", 0.7452, 0.7713, 0.8788], ["O", 0.0514, 0.0394, 0.286], ["Zr", 0.4638, 0.8255, 0.3914], ["Ga", 0.8991, 0.3588, 0.3383], ["Ga", 0.6232, 0.2831, 0.5295], ["O", 0.9922, 0.4789, 0.3969], ["Ga", 0.398, 0.4351, 0.8014], ["Ga", 0.9539, 0.6131, 0.5215], ["O", 0.8249, 0.2415, 0.6443], ["O", 0.521, 0.539, 0.3114], ["O", 0.9258, 0.5882, 0.2062], ["Ga", 0.8087, 0.2908, 0.7126], ["O", 0.0168, 0.7292, 0.7296], ["O", 0.2653, 0.3983, 0.4146], ["Ga", 0.2211, 0.3633, 0.5996], ["O", 0.25, 0.3775, 0.8891], ["O", 0.1544, 0.4969, 0.4843], ["Ga", 0.2849, 0.7037, 0.5029], ["Ga", 0.702, 0.157, 0.4392], ["O", 0.4245, 0.5949, 0.8423], ["O", 0.8368, 0.0147, 0.5732], ["Ga", 0.1402, 0.1863, 0.4315], ["Ga", 0.5484, 0.1021, 0.3399], ["O", 0.8821, 0.6877, 0.5712], ["O", 0.0059, 0.4181, 0.7191], ["Ga", 0.253, 0.1002, 0.5359], ["O", 0.5783, 0.994, 0.6399], ["O", 0.0185, 0.5801, 0.6369], ["Ga", 0.54, 0.9398, 0.8003], ["O", 0.8768, 0.1979, 0.4667], ["O", 0.5142, 0.4886, 0.6437], ["Ga", 0.3469, 0.209, 0.3389], ["O", 0.6288, 0.3794, 0.5907], ["O", 0.2077, 0.3926, 0.7884], ["O", 0.4507, 0.1597, 0.2999], ["Ga", 0.3856, 0.1237, 0.4405], ["O", 0.3203, 0.6421, 0.7334], ["O", 0.3554, 0.5013, 0.5594], ["Ga", 0.8414, 0.9794, 0.4203], ["O", 0.2977, 0.614, 0.3546], ["Ga", 0.9573, 0.6698, 0.7996], ["O", 0.2609, 0.3076, 0.3154], ["O", 0.0508, 0.3344, 0.5764], ["O", 0.0313, 0.0989, 0.8467], ["Ga", 0.4254, 0.5626, 0.6905], ["O", 0.0442, 0.8045, 0.3677], ["O", 0.3301, 0.0028, 0.5854], ["O", 0.6181, 0.4338, 0.2497], ["O", 0.9015, 0.887, 0.7663], ["O", 0.9968, 0.1495, 0.384], ["O", 0.8202, 0.872, 0.3604], ["O", 0.2705, 0.7496, 0.4335], ["O", 0.539, 0.4961, 0.4758], ["O", 0.8327, 0.1626, 0.7513], ["O", 0.6041, 0.1389, 0.8097], ["O", 0.4971, 0.9193, 0.3262], ["O", 0.248, 0.0355, 0.7846], ["O", 0.8157, 0.715, 0.2869], ["Zr", 0.1441, 0.8247, 0.6045], ["Ga", 0.0902, 0.2825, 0.849], ["O", 0.4479, 0.3048, 0.8075], ["O", 0.0795, 0.9251, 0.66], ["Ga", 0.4869, 0.6868, 0.5795], ["O", 0.1421, 0.7082, 0.5417], ["O", 0.9424, 0.3125, 0.8532], ["Ga", 0.4921, 0.9895, 0.5761], ["Ga", 0.195, 0.113, 0.6727], ["Ga", 0.5934, 0.6792, 0.4587], ["H", 0.0017, 0.5737, 0.217], ["H", 0.5418, 0.4839, 0.2834], ["H", 0.0635, 0.0363, 0.2487], ["H", 0.5797, 0.3353, 0.2592], ["H", 0.3747, 0.5366, 0.8739], ["H", 0.7624, 0.8623, 0.8656], ["H", 0.2578, 0.3157, 0.9142], ["H", 0.6436, 0.714, 0.8767]]}, "definitions": "The barrier for holes is the channel's valence edge less the insulator's, and that for electrons is the insulator's conduction edge less the channel's. By our own rule, the glass's valence edge passes over one filled level for every 20 anions, which in oxides usually puts it 0.2 to 0.7 eV under the highest, and with nitrogen can put it further. Its conduction edge passes over up to as many empty levels that are spread over fewer than ten atoms.", "run_times": ["r²SCAN and HSE06 on the channel in our DFT code, 2 runs (3 to 12 atoms): 22 to 28 s each on 16 vCPUs (AMD EPYC, Intel Xeon).", "melt, quench and vibrations of the glass with PET-MAD, 6 runs (120 atoms): 2,066 to 2,532 s each on 4 vCPUs (AMD EPYC).", "r²SCAN relaxation of the glass in our DFT code, 6 runs (120 atoms): 149 to 357 s each on 16 vCPUs (AMD EPYC, Intel Xeon).", "levels of the glass in our DFT code, once with HSE06 and twice with dielectric-dependent PBE0, 6 runs (120 atoms): 392 to 522 s each on 16 vCPUs (AMD EPYC).", "melt and quench of the film with PET-MAD, 16 runs (142 atoms): 2,165 to 2,818 s each on 4 vCPUs (AMD EPYC).", "relaxation of the sheet on the film with PET-MAD and D3, 16 runs (178 atoms): 409 to 990 s each on 4 vCPUs (AMD EPYC).", "r²SCAN+rVV10 relaxation of the stack in our DFT code, 16 runs (178 atoms): 64 to 151 s each on 16 vCPUs (AMD EPYC, Intel Xeon)."]}